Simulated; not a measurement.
{"formula": "VF4", "space_group": "I4/mmm", "property": "band gap", "method": {"name": "HSE06, without phonons or spin–orbit coupling", "program": "dft", "known_error": "In our tests on 44 magnetic insulators of 3d metals, HSE06 missed the measured gap, mostly an edge of absorption, by 0.7 eV on average, and was usually too wide."}, "notes": ["Whether the gap is direct is judged in the zone of the magnetic cell, which is twice as large as the crystal's primitive cell and folds its bands.", "Excitations within a partly filled d shell can absorb light far below this gap.", "The remaining notes are on the crystal's structure and ground state.", "r²SCAN+U+rVV10 can choose the wrong magnetic order, or give one to a crystal that really has none.", "A U can give moments to a compound with one d electron that really has none, as it does the metal SrVO₃, and VO₂, whose ions really pair."], "structure": {"cell": {"a": 3.835, "c": 7.966}, "sites": [["V", "2a", 0, 0, 0], ["F", "4c", 0, 0.5, 0], ["F", "4e", 0, 0, 0.2174]], "relaxed_in": "r²SCAN+U+rVV10 (U = 1 eV on V)", "starting_structure": "a calculated one from the Open Quantum Materials Database"}, "values": {"band_gap_eV": 3.85, "gap_type": "indirect, but nearly direct", "least_direct_gap_eV": 3.87, "sizes_of_the_largest_moments_within_atomic_spheres_μB": {"V": 0.76}}, "ground_state": {"method": "r²SCAN+U+rVV10", "program": "dft", "energy_above_hull_meV_per_atom": 0, "band_gap_eV": 1.92, "magnetic_order": "antiferromagnetic"}, "run_times": {"this_property": ["HSE06 single point with band energies (10 atoms, 64 k-points, bands at 2 k-points, spin-polarised): 16 s on 16 vCPUs (AMD EPYC)."]}}